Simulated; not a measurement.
{"formula": "TbTl3", "space_group": "Pm-3m", "property": "Bader charges", "method": {"name": "r²SCAN, with Bader's analysis of the density", "program": "our DFT code", "known_error": "In our tests on ten compounds of lanthanides with 4f in the core, our DFT code's charge on the lanthanide was 0.03 to 0.08 e higher than VASP's, and no other element's differed by more."}, "notes": ["A Bader charge is not an oxidation state: in a salt it's usually smaller, and in an alloy it also counts how the atoms share the space.", "Our own script averages the atoms' charges, and gives any maximum of the density on a bond between two like atoms of a non-metal or metalloid to those atoms.", "Electrons between the atoms, as in an electride, count as an atom's unless the density has a maximum there.", "The values leave out spin–orbit coupling.", "The remaining notes are on the crystal's structure and ground state.", "Tb is calculated as trivalent, with its 4f electrons held in the core, so their moment and levels are left out. Its PAW file is pslibrary's, regenerated with an added f projector that was set by agreement with VASP.", "The ground state's values with spin–orbit coupling are our DFT code's without it, plus the changes that VASP finds in r²SCAN, since our DFT code can't add it with our PAW files that hold 4f electrons in the core."], "caution": "The crystal's structure or ground state is in some doubt; see the notes after the results.", "structure": {"cell": {"a": 4.726}, "sites": [["Tb", "1a", 0, 0, 0], ["Tl", "3c", 0, 0.5, 0.5]], "relaxed_in": "r²SCAN", "starting_structure": "a measured one from the Crystallography Open Database"}, "values": {"mean_charges_e": {"Tb": 1.45, "Tl": -0.48}, "mean_basin_volumes_Å3": {"Tb": 19.6, "Tl": 28.7}}, "ground_state": {"method": "r²SCAN", "program": "our DFT code", "energy_above_hull_meV_per_atom": 0, "magnetic_order_without_4f_moments": "none"}, "notes_on_the_results": {"notes": ["The remaining notes are on the crystal's structure and ground state.", "Learned potentials relaxed some other structures of this formula and put them higher, and DFT didn't calculate them, so one may still be lower."]}, "run_times": {"this_property": ["Our DFT code, r²SCAN single point with Bader charges (4 atoms, 2,048 k-points): 8 s on 4 vCPUs (AMD EPYC)."]}}